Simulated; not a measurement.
{"formula": "AgAu2GeTe4", "space_group": "I-42m", "property": "optical response and colour of a metal", "method": {"name": "r²SCAN+rVV10", "program": "dft", "known_error": "In our tests on 21 metals, its reflectance near 633 nm missed the measured one by 4 percentage points in the median, but by 19 to 28 in copper, TiN and AuAl₂, and in an earlier test by 38 in VN."}, "notes": ["The spectrum is that of independent particles, without local fields or spin–orbit coupling. The free electrons' damping isn't calculated, but taken as 0.1 eV. The transitions between bands are smeared by 0.1 eV, and their lifetimes, which would smooth peaks and dips, are left out.", "A reflectance is a flat surface's at normal incidence, and the colour is that of its mirror reflection in daylight. They and ε are means over polarisations. The film is free-standing and has that mean ε, and the sunlight is AM1.5G. The sphere is far smaller than the wavelength, and a value for a range is a mean over photon energy. The dip is the lowest clear local minimum from 390 to 750 nm, and its place is only rough.", "r²SCAN+rVV10 puts the filled d bands of Au too high, so any transitions from them begin too low, in a true metal by some tenths of an eV.", "The lowest plasmon is taken as the first energy at which ε₁ rises through zero with an ε₂ under 2, or under 5 if that zero is sharp. The strongest peak of energy loss can lie far higher. Over 8 eV ε₁ often grazes zero, so the plasmon can be many eV wide, and another zero could have counted. Its energy hasn't been tested against measurement."], "structure": {"cell": {"a": 6.224, "c": 12.387}, "sites": [["Ag", "2a", 0, 0, 0], ["Au", "4d", 0, 0.5, 0.25], ["Ge", "2b", 0, 0, 0.5], ["Te", "8i", 0.2425, 0.2425, 0.3749]], "relaxed_in": "r²SCAN+rVV10", "starting_structure": "a calculated one from the Alexandria database"}, "values": {"unscreened_plasma_energy_of_free_electrons_eV": 3.05, "least_unscreened_plasma_energy_over_polarisations_eV": 2.94, "polarisation_of_plasmon_and_onset": "none, as they are those of the mean ε", "lowest_plasmon_eV": 12.64, "interband_onset_eV": null, "reflectance_percent": {"450 nm": 32, "550 nm": 27, "633 nm": 25, "650 nm": 26}, "permittivity_at_633_nm": {"ε1": 4.4, "ε2": 5.3}, "dip_in_reflectance": {"wavelength_nm": 620, "reflectance_percent": 25}, "interband_ε2": {"0.5 eV": 5.8, "0.75 eV": 8.3, "1 eV": 15, "1.25 eV": 11, "1.5 eV": 8.7, "2 eV": 5.0, "3 eV": 9.0, "5 eV": 7.5}, "colour_CIELAB": {"L*": 60, "a*": -3, "b*": -8, "C*": 9}, "sunlight_absorbed_by_an_opaque_piece_percent": 64, "daylight_through_a_10_nm_film_percent": 54, "width_of_hyperbolic_range_eV": 0.0, "absorption_of_a_small_sphere_in_water_um2_per_um3": {"400 to 700 nm": 13, "700 to 1350 nm": 11}, "mean_interband_ε2_from_800_to_2500_nm": 10}, "ground_state": {"method": "r²SCAN+rVV10", "program": "dft", "energy_above_hull_meV_per_atom": 67, "magnetic_order": "none"}, "notes_on_the_results": {"notes": ["The free electrons' plasma energy is 3.05 eV (3.1 across c and 2.9 along c). The mean ε₁ first rises through zero at 0.73 eV, but with an ε₂ of 10 that is too damped to count as a plasmon. The lowest zero that is sharp, or has little loss, is the plasmon at 12.64 eV.", "Up to 8 eV, the mean ε₂ of the transitions between bands has local peaks of 15 at 1.0 eV, 9.6 at 2.6 eV and 11 at 4.0 eV. It is already over 1 at 0.3 eV, the lowest energy that is looked at, so no onset is given. A clear window, in which it stays under 1 just above the plasmon, is looked for only where the plasmon lies under 5 eV.", "At 633 nm, depending on the polarisation, it reflects 24% across c and 27% along c, a contrast of 3 points.", "Between 0.5 and 5 eV, a small sphere of it in water absorbs with its most prominent peak at 1.75 eV, where its cross-section for each volume is 15 μm² per μm³ and ε is 2.9 + 6.3i. By 5 eV that cross-section has risen further, to 48. The sphere's plasmon needs ε₁ near −3.5 and a small ε₂.", "From 5.36 eV to 5.81 eV, ε₁ is negative for one polarisation and positive for another, and that is the widest of several such stretches. But to count as hyperbolic it has to be larger in size than ε₂ in both, and no such range is 0.05 eV wide. Within that stretch it comes nearest at 5.75 eV, where ε is −0.76 + 7.5i across c and 0.71 + 7.5i along c."]}, "run_times": {"this_property": ["r²SCAN+rVV10 single point with independent-particle optics (8 atoms, 245 k-points, 133 bands, k·p interpolation between the k-points): 86 s on 4 vCPUs (AMD EPYC)."]}}